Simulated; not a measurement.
{"formula": "SrCaMn2O6", "space_group": "I-42m", "property": "magnetic ground state among collinear orders", "method": {"name": "r²SCAN+U (U = 1.7 eV on Mn)", "program": "dft", "known_error": "On oxides and halides with a U in our tests, it told rightly whether a magnet has a net moment or is an antiferromagnet in 158 of 184, missed measured ordered moments by 0.3 μB on average, and gave an order to 10 of 11 that really have none. Its competing phases and elements may have used one too. Put on one zero, their energies agreed within 0.13 meV per atom in nine of ten, but about one magnetic run in fifty ended in another state."}, "notes": ["The moments are spins alone, and a site's is that within a sphere whose radius is about 0.4 of its atom's shortest bond.", "In our tests on oxides, the gap in r²SCAN with a U missed measured ones by 0.5 eV on average, and was about as often too wide as too narrow."], "caution": "Some of these results are doubtful; see the notes after them.", "values": {"magnetic_order": "antiferromagnetic", "kind_of_order_is_decided_in_this_method": true, "net_moment_μB_per_formula_unit": 0.0, "site_moments_μB": {"Mn": [2.52, -2.52]}, "list_of_orders": [{"order": "the ground state's order (spins opposed in all of the Mn–Mn pairs at 3.74 Å and all at 3.83 Å)", "energy_meV_per_magnetic_atom": -40}, {"order": "spins opposed in half of the Mn–Mn pairs at 3.74 Å and all at 3.83 Å", "energy_meV_per_magnetic_atom": -38}, {"order": "spins opposed in none of the Mn–Mn pairs at 3.74 Å and all at 3.83 Å", "energy_meV_per_magnetic_atom": -32}, {"order": "spins opposed in half of the Mn–Mn pairs at 3.74 Å and half at 3.83 Å", "energy_meV_per_magnetic_atom": -22}, {"order": "parallel spins", "energy_meV_per_magnetic_atom": 0}]}, "structure": {"cell": {"a": 5.289, "c": 7.616}, "sites": [["Sr", "2a", 0, 0, 0], ["Ca", "2b", 0, 0, 0.5], ["Mn", "4d", 0, 0.5, 0.25], ["O", "4c", 0, 0.5, 0], ["O", "8i", 0.2106, 0.2106, 0.2585]], "relaxed_in": "r²SCAN+U (U = 1.7 eV on Mn)", "starting_structure": "a calculated one from the Materials Project"}, "ground_state": {"method": "r²SCAN+U", "program": "dft", "energy_above_hull_meV_per_atom": 44}, "notes_on_the_results": {"notes": ["By their coarse meshes of k-points, the list's energies can be several meV off.", "Spins are opposed in all of the Mn–Mn pairs at 3.74 Å and in all at 3.81 Å. The spins form alternating (101) layers, 2.2 Å apart. The pairs that O bridges at over 140° are Mn–O–Mn at 3.74 Å (162°) and 3.81 Å (180°), all opposed.", "This is the lowest state found from 14 collinear starts. The list's distances and energies, per Mn, are from rougher runs with fewer k-points, on the structure relaxed from parallel spins. With the two compared states relaxed and with the full k-points, this state lies 43 meV per Mn below parallel spins. In rougher runs, whose k-points may differ, another magnetic order has nearly the lowest one's energy, and a gap in r²SCAN+U that is about 0.3 eV narrower. The list leaves out further states, from −22 up."]}}